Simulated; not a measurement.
{"title": "H* + H* → H₂(g), at the two atoms of one dimer (Si–H and Si–H) on H-covered Si(001)-2×1, with one As atom just under the site", "sort": "recombinative desorption", "process": "epitaxy on Si from the vapour, or its doping, pretreatment or contamination", "equation": "H* + H* → H₂(g)", "surface": "H-covered Si(001)-2×1, with one As atom just under the site: rows of dimers, eight to a cell. Each dangling bond bears H. The site is the two atoms of one dimer (Si and Si), which each bear H. In the equation, * marks a group on the surface.", "series": [{"series": "recombinative desorption, as a guest atom changes (reaction: H* + H* → H₂(g); crystal: Si; face: (001)-2×1; cover of the other sites: H; at the two atoms of one dimer (Si–H and Si–H))", "what_changes": "a guest atom", "here": "with one As atom just under the site"}, {"series": "recombinative desorption, as the cover of the other sites changes (reaction: H* + H* → H₂(g); crystal: Si; face: (001)-2×1; a guest atom: with one As atom just under the site; at the two atoms of one dimer (Si–H and Si–H))", "what_changes": "the cover of the other sites", "here": "H"}, {"series": "recombinative desorption, as the reaction changes (crystal: Si; face: (001)-2×1; cover of the other sites: H; site: the two atoms of one dimer; a guest atom: with one As atom just under the site)", "what_changes": "the reaction", "here": "H* + H* → H₂(g), at the two atoms of one dimer (Si–H and Si–H)"}, {"series": "recombinative desorption, as the site changes (reaction: H* + H* → H₂(g); crystal: Si; face: (001)-2×1; cover of the other sites: H; a guest atom: with one As atom just under the site)", "what_changes": "the site", "here": "at the two atoms of one dimer (Si–H and Si–H)"}], "method": {"slab": "The slab has 7 atomic layers, and was built at the bulk's r²SCAN+rVV10 lattice constants. Its lowest two layers are held, as is the underside's ending of H. The top's reconstruction and cover were chosen, and weren't tested against others. For this record DFT relaxed all but the 64 held atoms of the slab's 160 (Si₁₁₁AsH₄₈), in a periodic cell of 15.37 by 15.37 Å at 90° (2.36 nm²) that is 25 Å high.", "dft": "Plane-wave PAW DFT in our DFT code, with a cutoff of 510 eV (around which the plane waves fade out), the single k-point (0.25, 0.25), Gaussian smearing of 0.02 eV and a dipole correction. Each gas is one molecule in a box, at the same cutoff. Structures were converged on r²SCAN+rVV10's own forces, to 0.03 eV/Å unless a doubt says otherwise, by our optimiser, in which a learned potential only chooses the next point. Each energy is then a single point with a search for lower electronic states, magnetic ones included. The values in HSE06-D3(BJ), rev-vdW-DF2 and RPBE are such single points on r²SCAN+rVV10's structures, and not those methods' own minima or saddles. RPBE has no dispersion term, so can put a state that dispersion binds, as it does a large adsorbed molecule, far too high.", "search": "Paths were searched with the potential PET-MAD (PET-MAD-S 1.6, learned from r²SCAN without spin), with D3(BJ) added. From 3 choices of reacting atoms it relaxed 96 poses with the bonds half made, tried to climb from 3 of them to saddles, and drove the bonds from 10 other starts, and found 13 paths, repeats included. 3 of the lowest paths were then tried in DFT. The record gives one that runs downhill from the gas if there is one, and otherwise the lowest, preferring those without side reactions. Each saddle has a negative curvature in DFT, and was followed down on both sides. A lower path, or another reaction altogether, may exist.", "zero_point_terms": "They are harmonic, from the vibrations of 8 atoms at and around the reacting bonds, with all the others held. Each is for r²SCAN+rVV10's own states, and needn't suit a method whose value is between others.", "warnings": "The optimiser's points go through the program's interface for dynamics, which can warn of a trajectory's energy whenever the search jumps to an unrelated structure. A real change of electronic state at a given structure shows against its single point, and is then listed as a doubt."}, "known_errors": ["This sort of step missed our check against measurements. Against 6 measured barriers to the desorption of H₂ from Si, Ge and diamond, and of HCl and HBr from Ge, with zero-point terms added and the lowest of our mechanisms for each, r²SCAN+rVV10 was off by 0.33 eV on average (15% of their mean size), and too high in 4. On the same structures the error was 0.34 eV (15%) in HSE06-D3(BJ), 0.43 eV (19%) in rev-vdW-DF2, 0.49 eV (21%) in RPBE. Of 8 differences over 0.3 eV between those cases, r²SCAN+rVV10 had the right sign in 8, and was off by 0.63 eV (39%) on average. Most of the references rest on desorption peaks with an assumed prefactor, and are uncertain by about 15%. The largest misses, on diamond, are each for one mechanism. ", "In 94 random steps of this kind, a second search with two to four times the tries found a path more than 0.1 eV lower, or one with no barrier, in 6, where barriers averaged 1.0 eV. Six slower ones hadn't ended, and neither search can find a mechanism that wasn't among its routes.", "On our structures, mostly of non-metals, VASP's single points repeated 133 of r²SCAN+rVV10's barriers to 0.008 eV on average (1% of their mean size), and 159 reaction energies to 0.012 eV (1%). A finer k-mesh moved such values by under 0.01 eV on average (under 1%), and by 0.17 eV at most.", "Energies are electronic ones, extrapolated to no smearing, with no zero-point, thermal or entropy terms and no spin–orbit coupling. They hold for this slab and coverage, and the slab's size wasn't varied for this case."], "doubts": ["Some of these results are doubtful; see the notes after them."], "reacting_bonds": {"site_and_mechanism": "the two groups join and leave", "bonds_to_form": ["H159–H160"], "bonds_to_break": ["Si11–H159", "Si12–H160"], "pairs_that_the_search_drew_together": ["Si12–H159"]}, "outcome": "One saddle was found on the path.", "values": [{"quantity": "barrier", "definition": "The energy of the saddle less that of the surface before the step.", "eV": {"r²SCAN+rVV10": 2.29, "HSE06-D3(BJ)": 2.3, "rev-vdW-DF2": 2.13, "RPBE": 2.12}, "agreement": "The slab's 3 methods with dispersion span 0.17 eV, or 7% of r²SCAN+rVV10's value.", "zero_point_term_to_add_eV": {"r²SCAN+rVV10": -0.16}}, {"quantity": "reverse barrier", "definition": "The energy of the saddle less that of the path's end.", "eV": {"r²SCAN+rVV10": 1.02, "HSE06-D3(BJ)": 1.14, "rev-vdW-DF2": 1.01, "RPBE": 1.1}, "agreement": "The slab's 3 methods with dispersion span 0.13 eV, or 13% of r²SCAN+rVV10's value.", "zero_point_term_to_add_eV": {"r²SCAN+rVV10": -0.05}}, {"quantity": "reaction energy", "definition": "The energy of the products apart less that of the surface before the step. It's negative where the step releases energy. The surface after is the lowest of 3 relaxed forms.", "eV": {"r²SCAN+rVV10": 1.3, "HSE06-D3(BJ)": 1.22, "rev-vdW-DF2": 1.16, "RPBE": 0.99}, "agreement": "The slab's 3 methods with dispersion agree on the sign, and span 0.14 eV, or 11% of r²SCAN+rVV10's value. RPBE, without dispersion, has the same sign as r²SCAN+rVV10.", "zero_point_term_to_add_eV": {"r²SCAN+rVV10": -0.16}}, {"quantity": "reaction energy before anything leaves", "definition": "The energy of the path's end less that of the surface before the step.", "eV": {"r²SCAN+rVV10": 1.27, "HSE06-D3(BJ)": 1.16, "rev-vdW-DF2": 1.12, "RPBE": 1.02}, "agreement": "The slab's 3 methods with dispersion agree on the sign, and span 0.15 eV, or 12% of r²SCAN+rVV10's value. RPBE, without dispersion, has the same sign as r²SCAN+rVV10.", "zero_point_term_to_add_eV": {"r²SCAN+rVV10": -0.11}}, {"quantity": "desorption energy of what leaves", "definition": "The energy of the products apart less that of the path's end. It includes the surface's relaxation afterwards, and no barrier to it was searched for.", "eV": {"r²SCAN+rVV10": 0.03, "HSE06-D3(BJ)": 0.06, "rev-vdW-DF2": 0.04, "RPBE": -0.02}, "agreement": "The slab's 3 methods with dispersion agree on the sign, and span 0.03 eV.", "zero_point_term_to_add_eV": {"r²SCAN+rVV10": -0.05}}], "rate_constants": {"about": "log₁₀ of rates in s⁻¹ over one saddle at one site, by harmonic transition-state theory. Each takes its method's energies, and r²SCAN+rVV10's quantum vibrations of the atoms that the zero-point terms cover, with those under 50 cm⁻¹ raised to that. The spread is that of the methods with dispersion. It isn't the whole error, since tunnelling, other paths, anharmonic motion and the other atoms' entropy are left out. None is given where a barrier is too low for the theory, or from a molecule that the method binds by under 3kT. They haven't been checked against measurements, and aren't rates of growth or etching.", "tables": [{"of": "From the surface before the step over the saddle.", "rates": [{"celsius": 400, "log10_per_second": {"r²SCAN+rVV10": -2.4, "HSE06-D3(BJ)": -2.5, "rev-vdW-DF2": -1.2, "RPBE": -1.2}, "spread_in_decades": 1.3}, {"celsius": 600, "log10_per_second": {"r²SCAN+rVV10": 1.3, "HSE06-D3(BJ)": 1.3, "rev-vdW-DF2": 2.3, "RPBE": 2.3}, "spread_in_decades": 1.0}, {"celsius": 800, "log10_per_second": {"r²SCAN+rVV10": 3.7, "HSE06-D3(BJ)": 3.7, "rev-vdW-DF2": 4.5, "RPBE": 4.5}, "spread_in_decades": 0.8}, {"celsius": 1000, "log10_per_second": {"r²SCAN+rVV10": 5.4, "HSE06-D3(BJ)": 5.3, "rev-vdW-DF2": 6.0, "RPBE": 6.0}, "spread_in_decades": 0.7}]}]}, "notes": ["HSE06-D3(BJ)'s values are less sure, since the program warned of the surface before the step and the saddle (gap may close, dispersion reference change)."], "states": {"about": "All of these are r²SCAN+rVV10's, unless a key names another method. An atom's number is its place in the cell, and a bonded neighbour is any atom within about 1.3 times the sum of the covalent radii, which at a saddle can be a mere contact. Energies count from the surface before the step, with any arriving gas far away. An imaginary wavenumber is from DFT's curvature along a direction that the optimiser's model gave, so its size is a lower limit. Stiff vibrations are the harmonic ones above 1300 cm⁻¹, of the atoms around the reacting bonds alone. Bader's charges are left out where their basins were doubtful, and on a slab with covalent bonds between like atoms, where their signs can mislead. Löwdin's are on another scale, and are too positive by the electrons that their orbitals miss, as their mean shows. Atoms' moments are Hirshfeld's. A slab's gap and edges are those of the whole thin slab at its k-points, surface states and underside included, so they aren't the material's own. Those points omit Γ, so they can overstate even the slab's gap, and serve only to compare states. Where a molecule has no bound empty level, its LUMO is a state of its box. The dipole is the whole cell's, and is positive where its positive end is on top.", "in_order": [{"state": "the surface before the step", "is": "a minimum", "energy_eV": 0.0, "lengths_Å": {"H159–H160": 3.52, "Si11–H159": 1.49, "Si12–H160": 1.49, "Si12–H159": 3.28}, "stiff_vibrations_per_cm": [2155, 2168], "bonded_neighbours_Å": {"Si11": "H159 1.49, Si27 2.33, Si12 2.37, As23 2.44", "Si12": "H160 1.49, Si28 2.34, Si24 2.36, Si11 2.37", "H159": "Si11 1.49", "H160": "Si12 1.49"}, "loewdin_charges_e": {"Si11": 0.2, "Si12": 0.15, "H159": -0.04, "H160": -0.04, "mean of all atoms": 0.04}, "moments_muB": {"cell": 1.0}, "gap_eV": {"r²SCAN+rVV10": 0.19, "HSE06-D3(BJ)": 0.34}, "band_edges_from_the_vacuum_eV": {"r²SCAN+rVV10": {"highest_filled": -3.64, "lowest_empty": -3.44}, "HSE06-D3(BJ)": {"highest_filled": -3.59, "lowest_empty": -3.24}}, "dipole_e_Å": 0.25}, {"state": "the path's start", "is": "a minimum", "energy_eV": 0.0, "lengths_Å": {"H159–H160": 3.52, "Si11–H159": 1.49, "Si12–H160": 1.49, "Si12–H159": 3.27}}, {"state": "the saddle", "is": "a saddle", "energy_eV": 2.29, "lengths_Å": {"H159–H160": 1.03, "Si11–H159": 1.78, "Si12–H160": 1.82, "Si12–H159": 2.51}, "angles_deg": {"Si11–H159–H160": 104, "Si12–H160–H159": 121}, "imaginary_wavenumber_per_cm": 1336, "stiff_vibrations_per_cm": [1411], "bonded_neighbours_Å": {"Si11": "H159 1.78, Si27 2.40, Si12 2.41, As23 2.54", "Si12": "H160 1.82, Si28 2.35, Si24 2.37, Si11 2.41", "H159": "Si11 1.78", "H160": "Si12 1.82"}, "loewdin_charges_e": {"Si11": 0.03, "Si12": -0.02, "H159": -0.01, "H160": 0.02, "mean of all atoms": 0.04}, "moments_muB": {"cell": 1.0, "Si12": 0.28, "Si11": 0.25}, "gap_eV": {"r²SCAN+rVV10": 0.65, "HSE06-D3(BJ)": 0.97}, "dipole_e_Å": 0.08}, {"state": "the path's end", "is": "a minimum", "energy_eV": 1.27, "lengths_Å": {"H159–H160": 0.74, "Si11–H159": 3.32, "Si12–H160": 3.95, "Si12–H159": 3.68}, "stiff_vibrations_per_cm": [4389], "bonded_neighbours_Å": {"Si11": "Si27 2.41, Si12 2.43, As23 2.48", "Si12": "Si24 2.34, Si28 2.35, Si11 2.43", "H159": "H160 0.74", "H160": "H159 0.74"}, "loewdin_charges_e": {"Si11": -0.13, "Si12": 0.02, "H159": 0.03, "H160": 0.04, "mean of all atoms": 0.04}, "moments_muB": {"cell": 1.0, "Si12": 0.58}, "gap_eV": {"r²SCAN+rVV10": 1.1, "HSE06-D3(BJ)": 1.41}, "dipole_e_Å": 0.05}, {"state": "the surface after the step", "is": "a minimum", "bonded_neighbours_Å": {"Si11": "Si27 2.41, Si12 2.43, As23 2.48", "Si12": "Si24 2.35, Si28 2.35, Si11 2.43"}, "loewdin_charges_e": {"Si11": -0.12, "Si12": 0.02, "mean of all atoms": 0.04}, "moments_muB": {"cell": 1.0, "Si12": 0.58}, "gap_eV": {"r²SCAN+rVV10": 1.09, "HSE06-D3(BJ)": 1.4}, "band_edges_from_the_vacuum_eV": {"r²SCAN+rVV10": {"highest_filled": -4.86, "lowest_empty": -3.77}, "HSE06-D3(BJ)": {"highest_filled": -5.0, "lowest_empty": -3.6}}, "dipole_e_Å": 0.05}, {"state": "the leaving gas", "is": "a molecule of H₂", "lengths_Å": {"H159–H160": 0.74}, "stiff_vibrations_per_cm": [4430], "bonded_neighbours_Å": {"H159": "H160 0.74", "H160": "H159 0.74"}, "loewdin_charges_e": {"H159": 0.04, "H160": 0.04, "mean of all atoms": 0.04}, "homo_lumo_gap_eV": {"r²SCAN+rVV10": 10.91, "HSE06-D3(BJ)": 11.49}}]}, "structures": {"about": "Positions in Å of the reacting groups and the atoms that hold them, with the vacuum along +z. The slab is periodic in its plane, so two bonded atoms may be printed a cell apart. The minima and saddles are r²SCAN+rVV10's.", "the path's start": "Si11 8.50 7.77 15.01; Si12 10.87 7.71 15.00; As23 7.79 5.77 13.81; Si24 11.45 5.77 13.80; Si27 7.81 9.62 13.76; Si28 11.44 9.62 13.76; H159 7.90 7.63 16.37; H160 11.41 7.71 16.39", "the saddle": "Si11 8.45 7.77 15.26; Si12 10.85 7.73 15.07; As23 7.76 5.84 13.76; Si24 11.46 5.81 13.82; Si27 7.81 9.57 13.82; Si28 11.44 9.59 13.77; H159 9.14 8.46 16.75; H160 10.16 8.41 16.61", "the path's end": "Si11 8.26 7.69 15.34; Si12 10.66 7.71 14.93; As23 7.81 5.85 13.75; Si24 11.42 5.80 13.79; Si27 7.83 9.52 13.82; Si28 11.42 9.61 13.78; H159 9.42 9.37 17.96; H160 9.97 9.81 18.20"}, "notes_on_the_results": {"doubts": ["The program warned of the electronic state or energy of the path's end (unconfirmed state).", "The program warned of the electronic state or energy of the surface after the step (unconfirmed state)."]}, "run_times": ["relaxations with the learned potential PET-MAD and D3(BJ) (160 atoms): 23 s on 8 vCPUs (Intel Xeon).", "search for the step's paths with the learned potential PET-MAD and D3(BJ) (160 atoms): 1,046 s on 16 vCPUs (AMD EPYC).", "r²SCAN+rVV10 relaxation in our DFT code, with the learned potential PET-MAD choosing the steps, 4 runs (158 to 160 atoms): 230 to 909 s each on 16 vCPUs (AMD EPYC, Intel Xeon).", "r²SCAN+rVV10 single point in our DFT code, with a search for lower electronic states, 7 runs (158 to 160 atoms): 259 to 528 s each on 16 vCPUs (AMD EPYC, Intel Xeon).", "r²SCAN+rVV10 search for saddles and their ends in our DFT code, with the learned potential PET-MAD choosing the steps (160 atoms): 4,086 s on 16 vCPUs (AMD EPYC).", "r²SCAN+rVV10 relaxation of a molecule in our DFT code, with the learned potential PET-MAD choosing the steps (2 atoms): 27 s on 8 vCPUs (AMD EPYC).", "r²SCAN+rVV10 single point of a molecule in our DFT code, with a search for lower electronic states (2 atoms): 21 s on 8 vCPUs (AMD EPYC).", "rev-vdW-DF2 single point of a molecule in our DFT code, with a search for lower electronic states (2 atoms): 14 s on 8 vCPUs (Intel Xeon).", "RPBE single point of a molecule in our DFT code, with a search for lower electronic states (2 atoms): 9 s on 8 vCPUs (Intel Xeon).", "HSE06-D3(BJ) single point of a molecule in our DFT code, with a search for lower electronic states (2 atoms): 14 s on 8 vCPUs (Intel Xeon).", "rev-vdW-DF2 single point in our DFT code, with a search for lower electronic states (160 atoms): 319 s on 16 vCPUs (Intel Xeon).", "RPBE single point in our DFT code, with a search for lower electronic states (160 atoms): 155 s on 16 vCPUs (AMD EPYC).", "HSE06-D3(BJ) single point in our DFT code, with a search for lower electronic states (160 atoms): 27 s on one H200.", "rev-vdW-DF2 single points on 3 structures in our DFT code, with a search for lower electronic states (160 atoms): 1,120 s on 16 vCPUs (Intel Xeon).", "RPBE single points on 3 structures in our DFT code, with a search for lower electronic states (160 atoms): 360 s on 16 vCPUs (AMD EPYC).", "HSE06-D3(BJ) single points on 3 structures in our DFT code, with a search for lower electronic states (160 atoms): 55 s on one H200.", "r²SCAN+rVV10 force constants by finite differences in our DFT code, 4 runs (158 to 160 atoms): 1,155 to 4,293 s each on 16 vCPUs (AMD EPYC, Intel Xeon).", "r²SCAN+rVV10 force constants by finite differences in our DFT code (2 atoms): 32 s on 8 vCPUs (Intel Xeon)."]}